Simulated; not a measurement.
{"formula": "PbN2S2", "space_group": "P2_12_12_1", "property": "relaxed structure and formation energy", "method": {"name": "r²SCAN+rVV10", "program": "dft", "known_error": "On crystals of molecules or chains in our tests, it missed measured formation enthalpies by 0.07 eV per atom and volumes by 3% on average. Its competing phases and elements may have used any of our builds. Put on one zero, their energies agreed within 0.13 meV per atom in nine of ten, but about one magnetic run in fifty ended in another state."}, "notes": ["The values with spin–orbit coupling rest on a further run, with no atom moved. All the others leave it out. In our tests on four compounds of Pb, formation energies lay 0.12 eV per atom below measured enthalpies on average without the coupling, and 0.03 below with it.", "The hull is built from a list of measured and predicted phases of these elements, in the same method. Most of those were relaxed by a learned potential and then loosely by DFT, which in a few left the potential's cell as it was.", "Without spin–orbit coupling, which lowers free atoms of Tl, Pb, Bi and Po, the cohesive energy is too high.", "A label such as N1 counts that element's sites, in the structure's order.", "The formation energy is relative to fcc Pb, N₂ molecules and orthorhombic S₈."], "caution": "Some of these results are doubtful; see the notes after them.", "values": {"formation_energy_eV_per_atom": 0.215, "energy_above_hull_meV_per_atom": 502, "cohesive_energy_eV_per_atom": 3.55, "band_gap_eV": 1.17, "gap_is_direct": false, "least_direct_gap_eV": 1.26, "density_g_per_cm3": 5.07, "volume_Å3_per_atom": 19.62, "magnetic_order": "none", "formation_energy_with_spin_orbit_eV_per_atom": 0.262, "band_gap_with_spin_orbit_eV": 1.15, "least_direct_gap_with_spin_orbit_eV": 1.22, "dimensions_of_bonding": 1, "is_polar": false, "nearest_neighbours_Å": {"N–S": 1.54, "Pb–N": 2.41}, "neighbours": {"Pb": "4 N (2 at 2.41 to 2.47 and 2 at 3.00 to 3.18 Å, the nearest two 80° apart) and 2 S at 2.79 and 3.24 Å [3 more S at 3.45 to 3.55 Å]", "N1": "1 S at 1.54 Å and 3 Pb (1 at 2.41, 1 at 2.47 and 1 at 3.00 Å)", "N2": "2 S at 1.56 and 1.69 Å (123° apart)", "S1": "1 N at 1.69 Å and 2 Pb at 2.79 and 3.24 Å", "S2": "2 N at 1.54 and 1.56 Å (117° apart)"}, "lowest_mixture_of_other_formulas": [{"formula": "N2", "space_group": "P4_2/mnm", "share_of_atoms": 0.4, "formation_energy_eV_per_atom": -0.047, "structure_is_from": "the Materials Project"}, {"formula": "PbS", "space_group": "Fm-3m", "share_of_atoms": 0.4, "formation_energy_eV_per_atom": -0.671, "structure_is_from": "the Materials Project"}, {"formula": "S", "share_of_atoms": 0.2}], "energy_above_that_mixture_meV_per_atom": 502}, "measured": ["Measured on Pb(NS)2 (phase not stated): density 4.2 g/cm³."], "structure": {"cell": {"a": 4.132, "b": 7.465, "c": 12.718}, "sites": [["Pb", "4a", 0.0993, 0.1359, 0.1191], ["N", "4a", 0.0139, 0.4057, 0.0188], ["N", "4a", 0.1966, 0.4107, 0.6694], ["S", "4a", 0.0562, 0.5995, 0.7267], ["S", "4a", 0.0865, 0.5893, 0.0685]], "relaxed_in": "r²SCAN+rVV10", "before_relaxation": {"source": "a calculated one from the Materials Project", "space_group": "P2_12_12_1", "cell": {"a": 4.465, "b": 7.835, "c": 12.571}, "sites": [["Pb", "4a", 0.1224, 0.1457, 0.1209], ["N", "4a", 0.0123, 0.3967, 0.0192], ["N", "4a", 0.1728, 0.4207, 0.659], ["S", "4a", 0.0659, 0.5965, 0.7261], ["S", "4a", 0.1172, 0.5751, 0.0584]]}}, "notes_on_the_results": {"notes": ["DFT reaches this structure both by itself and after a learned potential has taken the relaxation's first steps. No distortion of lower symmetry was looked for, except any that an order of spins or orbitals brings, so the crystal may be unstable against one.", "Through its 4 N, Pb shares edges with 2 Pb, and corners with 2 Pb (Pb–N–Pb 98°). That count leaves out S.", "The strongest bonds, judged by their lengths, form chains, and the shortest contact between those is N–S at 2.87 Å.", "Learned potentials relaxed some other structures of this formula and put them higher, and DFT didn't calculate them, so one may still be lower.", "No moments survive from a start with parallel spins.", "The band gap is indirect, from a point near k = (0.2, 0, 0) to Γ. The least direct gap lies at a point near k = (0.11, 0, 0.01). Here k is in the reciprocal axes of the conventional cell.", "Spin–orbit coupling narrows the gap in r²SCAN+rVV10 little, if at all. In our tests on such compounds of Pb, Bi or Po, that gap was typically 20 to 30% narrower than HSE06's, which may itself be too wide."]}, "run_times": {"relaxation_and_ground_state": ["r²SCAN+rVV10 single point, 3 runs (20 atoms): from 10 s (16 k-points) to 58 s (30 k-points, spin-polarised) on 4 vCPUs (Intel Xeon), summing to 1.9 min.", "r²SCAN+rVV10 relaxation, 5 runs (20 atoms): from 7 s (30 k-points, 2 steps) to 23 s (30 k-points, 14 steps) on 16 vCPUs (AMD EPYC), summing to 63 s.", "r²SCAN+rVV10 single point with band energies, 3 runs (20 atoms, 30 k-points): from 8 s (bands at 17 k-points) to 11 s (bands at 42 k-points) on 16 vCPUs (AMD EPYC), summing to 30 s.", "r²SCAN+rVV10+SOC single point with band energies (20 atoms, 16 k-points, bands at 15 k-points): 18 s on 16 vCPUs (AMD EPYC).", "Together these used 37 vCPU-minutes."]}}